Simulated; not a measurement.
{"formula": "BaCa5Te6", "space_group": "C2/m", "property": "point defect", "of": {"defect": "N on Te's site", "site": ["Te", "8j", 0.2391, 0.3257, 0.7414]}, "method": {"name": "r²SCAN+rVV10 supercell at one k-point, searched from several starting structures in PBEsol, corrected for its size, and set against HSE06's band edges", "program": "VASP 6.6.1, with our DFT code for the band edges and the permittivity, and pydefect 0.10.1 for the correction", "known_error": "Twenty-four acceptors' levels were 0.26 eV from measured ones on average, and mostly too deep; formation energies were 0.5 eV off for Schottky and Frenkel pairs, nearly all in halides, and a like calculation of neutral oxygen vacancies was 0.8 eV off."}, "notes": ["Charges from +3 to −1 were calculated, in a supercell of 48 atoms whose images lie 12.1 Å apart. There, at one mean-value k-point, away from Γ, VASP relaxed 20 defect structures with PBEsol, and then, with r²SCAN+rVV10, the best at each charge that the defect held. A relaxation stops, often at its first step in the second functional, once it is predicted to gain under 4 meV more in the first or 8 meV in the second, and that gain is counted. One that runs out of steps may have up to 50 meV left. The size correction (after Kumagai and Oba) uses a static permittivity of 11.7 to 12.0 by axis. Of two sites it is on the one that is lowest at a charge of −1, by 0.08 eV in PBEsol. Its other charges were started only there, and on another site its levels may differ.", "N₂ is taken as no richer than at 1000 K and 1 bar, and all else is at 0 K.", "The remaining notes are on the crystal's structure and ground state.", "The gap in r²SCAN+rVV10 is typically 20 to 30% too narrow, by our tests.", "With spin–orbit coupling a gap in r²SCAN+rVV10 is usually too narrow, so it needn't be nearer the real one than the gap without."], "caution": "Some of these results are doubtful; see the notes after them.", "values": {"host_band_gap_eV": 2.26, "stable_charges": [2, 1, -1], "further_charges_may_be_stable": true, "transition_levels": [{"charges": "+2/+1", "above_valence_band_eV": 0.23, "below_conduction_band_eV": 2.02}, {"charges": "+1/-1", "above_valence_band_eV": 0.46, "below_conduction_band_eV": 1.8}], "formation_energy_with_fermi_level_at_valence_band_top_eV": {"+2": 2.12, "+1": 2.36, "-1": 3.28}, "formation_energy_with_fermi_level_in_mid_gap_eV": 2.15, "growth_for_these_energies": {"favours_the_defect": "most", "chemical_potentials_from_elements_at_0_K_eV": {"N": -1.03, "Te": -2.6}, "in_equilibrium_with": ["the phases into which the crystal would decompose, in its place", "N₂ gas at 1000 K and 1 bar", "solid CaTe from the Materials Project", "solid Ca₆N₂Te₃ from the Materials Project"]}, "unpaired_electrons": {"+2": 1, "+1": 0, "-1": 0}}, "structure": {"cell": {"a": 7.926, "b": 13.724, "c": 7.918, "beta": 109.57}, "sites": [["Ba", "2a", 0, 0, 0], ["Ca", "2d", 0, 0.5, 0.5], ["Ca", "4g", 0, 0.3323, 0], ["Ca", "4h", 0, 0.1632, 0.5], ["Te", "4i", 0.2622, 0, 0.7416], ["Te", "8j", 0.2391, 0.3257, 0.7414]], "relaxed_in": "r²SCAN+rVV10", "starting_structure": "a calculated one from the Alexandria database"}, "ground_state": {"method": "r²SCAN+rVV10", "program": "our DFT code", "energy_above_hull_meV_per_atom": 25, "magnetic_order": "none"}, "notes_on_the_results": {"notes": ["Aligned by the mean electrostatic potential, HSE06's valence-band top lies 0.24 eV below r²SCAN+rVV10's, and its conduction-band bottom 0.18 eV above r²SCAN+rVV10's, whose gap is 1.83 eV with the supercell's settings. These values leave out spin–orbit coupling, which narrows the ground state's gap by 0.26 eV. Unless it is said below, a deep level stays put while those edges move, so its depth changes by that edge's shift.", "The level (+1/−1) takes more than one electron at once, but there the charge 0 lies 0.01 eV higher with its hole self-trapped (and its self-interaction taken out), so near that a negative U isn't shown.", "At a charge of −1, it has 4 Ca at 2.38 to 2.43 Å and 1 Ba at 3.23 Å, where Te had 5 Ca at 3.13 to 3.26 Å and 1 Ba at 3.37 Å (of which 1 Ca is now 3.75 Å away), and lies 0.4 Å off the site, and 3 Ca atoms have moved 0.7 to 0.9 Å towards the defect's site. At a charge of +1, it has 1 Te at 2.10 Å and 3 Ca at 2.33 to 2.39 Å, where Te had 5 Ca at 3.13 to 3.26 Å and 1 Ba at 3.37 Å (of which 1 Ba is now 3.61 Å away and 3 Ca are now 5.24 to 6.09 Å away), and lies 3.1 Å off the site. At a charge of +2, with one unpaired electron and 81% of the atoms' spin on one N, it has 1 Te at 2.05 Å and 2 Ca at 2.39 Å, where Te had 5 Ca at 3.13 to 3.26 Å and 1 Ba at 3.37 Å (of which 1 Ba is now 3.58 Å away and 3 Ca are now 4.55 to 5.59 Å away), and lies 2.5 Å off the site.", "These energies put the crystal 25 meV per atom above its competing phases of other formulas, which is within the functional's error, so it is taken as level with them, which narrows the chemical potentials' range or fixes them.", "The following capture's numbers are only for information, and aren't settled, since one of its two states is never stable. At a charge of 0 the defect can capture an electron from the conduction-band bottom, which frees 1.81 eV. The atoms then move, by 9.6 amu^½ Å in mass-weighted distance, and give 0.88 eV to phonons, so the emission peaks at 0.93 eV. Of that relaxation, 0.17 eV is the correction for the cell's size, mostly for the ions' polarisation beyond it. The motion and its forces are only those within the cell. By the forces that set off that motion, the phonons' mean energy is 12 meV, and so the Huang–Rhys factor is 74. That makes the band 0.24 eV wide at half its height in the cold, and 0.51 eV at 300 K. The two states' parabolas cross 0.25 eV up, which is the classical barrier to capture without light. Any error in HSE06's gap passes into these energies. This capture is at the level (0/−1), 0.45 eV above the valence-band top and 1.81 eV below the conduction-band bottom. That isn't among the levels above, since the state at a charge of 0 misses being stable by 0.01 eV where it comes nearest. In that state the hole traps itself. 72% of its orbital is on one N, with 12% on one Ba and 12% on one Ca nearby. The N's 4 bonds to Ca, of 2.38 to 2.43 Å, change by between −0.11 and +0.75 Å, and its bond to Ba, of 3.23 Å, shortens by 0.59 Å. The N moves 0.42 Å relative to those neighbours.", "That near the valence-band top, and at so high a charge, (+2/+1) may not lie in the gap at all, given the error of the correction for the cell's size.", "With the Fermi level at the valence-band top, the formation energy is 2.83 eV at a charge of 0. By these runs that charge is never stable.", "The level (+2/+1) lies inside r²SCAN's own valence band, and would leave the gap if it moved with that edge to HSE06's. At a charge of +1 and +2 it has moved so far that it is really an interstitial beside a vacancy. Only the nearest neighbours are listed, so longer bonds may be left out."]}, "run_times": {"this_property": ["Our DFT code, r²SCAN single point, 2 runs (12 atoms): 14 s (3×3×3 k-mesh) and 36 s (96 k-points) on 4 vCPUs (AMD EPYC).", "Our DFT code, r²SCAN single point with band energies, 2 runs (12 atoms, 3×3×3 k-mesh): 14 s (bands at 52 k-points) and 16 s (bands at 80 k-points) on 16 vCPUs (AMD EPYC).", "Our DFT code, r²SCAN single point with band energies (12 atoms, 3×3×3 k-mesh, bands at 26 k-points): 26 s on 4 vCPUs (AMD EPYC).", "Our DFT code, HSE06 single point with band energies, 2 runs (12 atoms, 3×3×3 k-mesh): 2.3 min (bands at 1 k-point) and 3.0 min (bands at 3 k-points) on 16 vCPUs (Intel Xeon).", "Our DFT code, r²SCAN single point with band energies (12 atoms, 60 k-points, bands at 4 k-points): 8 s on 4 vCPUs (AMD EPYC).", "Our DFT code, r²SCAN DFPT Γ-point phonons, permittivity and Born charges with their ground state (12 atoms, 36 k-points, further k-points of its own for the field's response): 2.3 min on 16 vCPUs (Intel Xeon).", "pydefect, finite-size charge corrections, 33 runs: 1 to 4 s each on 4 vCPUs, summing to 70 s.", "Its runs, timed or not, include those on the perfect crystal, and any on an element, but not those behind its hull of competing phases."]}}